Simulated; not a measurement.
{"formula": "CsGeTaS5", "space_group": "P-1", "property": "electric field gradients and quadrupole couplings", "method": {"name": "r²SCAN+rVV10", "program": "dft", "known_error": "In our tests on 74 crystals, 83 quadrupole couplings of various elements lay typically 10% from the measured ones, and within 25% four times in five, though small ones can be far off."}, "notes": ["The gradients are for atoms at rest. Vzz is the tensor's principal value of largest size. A coupling is the size of eQVzz/h, for the isotope's tabulated quadrupole moment Q (Stone, IAEA, INDC(NDS)-0833, 2021). A site's number counts its element's sites in the structure's order.", "Spin–orbit coupling is left out, which can move the gradients at and beside Ta. In our tests it moved some heavy elements' by next to nothing, and Bi's in Bi₂Se₃ by over half.", "The remaining notes are on the crystal's structure and ground state.", "The gap in r²SCAN+rVV10 is typically 20 to 30% too narrow, by our tests."], "caution": "Some of these results are doubtful; see the notes after them.", "values": {"sites": {"Cs": {"Vzz_1e21_V_per_m2": 4.34, "asymmetry": 0.74, "isotope": "133Cs", "quadrupole_coupling_size_MHz": 0.36, "highest_NQR_line_MHz": 0.073}, "Ge": {"Vzz_1e21_V_per_m2": 5.67, "asymmetry": 0.6, "isotope": "73Ge", "quadrupole_coupling_size_MHz": 26.9, "highest_NQR_line_MHz": 4.35}, "Ta": {"Vzz_1e21_V_per_m2": 7.56, "asymmetry": 0.81, "isotope": "181Ta", "quadrupole_coupling_size_MHz": 580, "highest_NQR_line_MHz": 116}, "S1": {"Vzz_1e21_V_per_m2": -3.28, "asymmetry": 0.92, "Vzz_axis": "at 31° to its shortest bond (to Ta)", "isotope": "33S", "quadrupole_coupling_size_MHz": 5.51, "highest_NQR_line_MHz": 3.12}, "S2": {"Vzz_1e21_V_per_m2": 13.4, "asymmetry": 0.39, "Vzz_axis": "towards a neighbouring Ge", "isotope": "33S", "quadrupole_coupling_size_MHz": 22.6, "highest_NQR_line_MHz": 11.6}, "S3": {"Vzz_1e21_V_per_m2": 13.6, "asymmetry": 0.32, "Vzz_axis": "towards a neighbouring Ge", "isotope": "33S", "quadrupole_coupling_size_MHz": 22.8, "highest_NQR_line_MHz": 11.6}, "S4": {"Vzz_1e21_V_per_m2": -15.6, "asymmetry": 0.55, "Vzz_axis": "along a", "isotope": "33S", "quadrupole_coupling_size_MHz": 26.1, "highest_NQR_line_MHz": 13.7}, "S5": {"Vzz_1e21_V_per_m2": -3.37, "asymmetry": 0.71, "Vzz_axis": "at 23° to its shortest bond (to Ta)", "isotope": "33S", "quadrupole_coupling_size_MHz": 5.65, "highest_NQR_line_MHz": 3.05}}}, "structure": {"cell": {"a": 7.036, "b": 7.181, "c": 9.189, "alpha": 69.43, "beta": 77.63, "gamma": 74.09}, "sites": [["Cs", "2i", 0.0921, 0.3666, 0.3175], ["Ge", "2i", 0.4786, 0.7036, 0.3749], ["Ta", "2i", 0.2606, 0.9712, 0.9949], ["S", "2i", 0.0671, 0.7736, 0.9663], ["S", "2i", 0.1918, 0.8695, 0.2897], ["S", "2i", 0.2832, 0.1265, 0.7054], ["S", "2i", 0.4261, 0.6162, 0.6396], ["S", "2i", 0.4268, 0.2467, 0.9945]], "relaxed_in": "r²SCAN+rVV10", "starting_structure": "a calculated one from the Materials Project"}, "ground_state": {"method": "r²SCAN+rVV10", "program": "dft", "energy_above_hull_meV_per_atom": 0, "magnetic_order": "none"}, "notes_on_the_results": {"notes": ["By Löwdin's projections, S2's p orbital along the axis of Vzz holds 1.28 electrons, and the two across it 1.64 each on average; S3's p orbital along the axis of Vzz holds 1.28 electrons, and the two across it 1.64 each on average; S4's p orbital along the axis of Vzz holds 1.75 electrons, and the two across it 1.36 each on average. These counts move charge from anions to cations, so they compare only between sites with like neighbours, and to about 0.03 electron. In our tests such counts followed large changes of a gradient, but not always those of about 10%.", "Where the asymmetry is near 1, Vzz's sign and axis say little."]}, "run_times": {"this_property": ["r²SCAN+rVV10 single point with electric field gradients (16 atoms, 112 k-points): 15 s on 16 vCPUs (AMD EPYC).", "r²SCAN+rVV10 single point (16 atoms, 112 k-points): 20 s on 16 vCPUs (AMD EPYC).", "Together these used 9.3 vCPU-minutes."]}}